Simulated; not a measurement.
{"title": "Surface group's replacement, on α-cristobalite SiO₂(101) with 4.9 single silanols per nm²: tBuOH replaces a surface OH with OtBu, releasing H₂O", "sort": "surface group's replacement", "process": "Steps of this sort occur in a surface's treatment before or during atomic layer deposition. These molecules and this surface are one of many combinations that were calculated for comparison, and need not be a working process.", "equation": "OH* + tBuOH → OtBu* + H₂O", "notation": "A star marks what is bound to the surface.", "surface": "α-cristobalite SiO₂(101) with 4.9 single silanols per nm²", "molecules": ["tBuOH, tert-butanol", "H₂O, water"], "series": [{"series": "on several surfaces: tBuOH replaces a surface OH with OtBu, releasing H₂O", "what_changes": "the surface", "here": "α-cristobalite SiO₂(101) with 4.9 single silanols per nm²"}, {"series": "on α-cristobalite SiO₂(101) with 4.9 single silanols per nm²: HY replaces a surface OH with Y, releasing H₂O", "what_changes": "the molecule HY", "here": "tBuOH"}], "method": {"slab": "The slab was cut from the bulk crystal, with two sheets of tetrahedra. Its lowest layers are held at the bulk's places, and their cut bonds are capped with H. Its top was annealed with the learned potential PET-MAD-S 1.6, and r²SCAN+rVV10 then chose among several forms. The cell has r²SCAN+rVV10's own lattice constants. For this record DFT relaxed all but the 40 held atoms of the slab's 112 (Si₃₂H₁₆O₆₄), in a periodic cell of 12.86 by 12.86 Å at 99° (1.63 nm²) that is 25 Å high. Any DFT that went into making the slab beforehand, as for its lattice constants, was done in our DFT code, another plane-wave PAW code.", "dft": "Plane-wave PAW DFT in VASP 6.6.1, with a cutoff of 500 eV, the Γ point alone, Gaussian smearing of 0.01 eV and a dipole correction. Each gas is one molecule in a box, at the same cutoff. The PAW datasets are VASP's C_GW_new, H_GW, O_GW_new and Si, whose projectors are applied in real space on slabs. Structures were converged on r²SCAN+rVV10's own forces, to 0.03 eV/Å unless a doubt says otherwise, by our optimiser, in which a learned potential only chooses the next point. Each energy is then a single point from a fresh start, with its total moment held at a whole number. Where a closed shell on a slab had orbitals that polarise easily, or a narrow gap, a start with opposed moments was tried too, and a triplet if that won, if the gap was narrow or, in r²SCAN+rVV10, if one atom had filled and empty levels close together. A molecule with a small gap was tried at other total moments. Other methods began from r²SCAN+rVV10's moments, and on a slab kept an open shell's total. The lowest state is given, and that search can miss a lower one. The values in HSE06-D3(BJ), rev-vdW-DF2 and RPBE are such single points on r²SCAN+rVV10's structures, and not those methods' own minima or saddles. RPBE has no dispersion term, so can put a state that dispersion binds, as it does a large adsorbed molecule, far too high. Short launches in RPBE start each run, seed its spins, and print the charges of r²SCAN+rVV10's orbitals, which they then hold still. Their energies and forces, of which VASP can warn, aren't used.", "search": "Paths were searched with the potential PET-MAD (PET-MAD-S 1.6, learned from r²SCAN without spin), with D3(BJ) added. From 4 choices of reacting atoms it relaxed 223 poses with the bonds half made, tried to climb from 32 of them to saddles, and drove the bonds from 20 other starts, and found 42 paths, repeats included. The choices were of these sorts: in place of an OH bonded to one Si, with the molecule's hydrogen going straight to the OH; in place of an OH bonded to one Si, with the molecule's proton passed on by an OH bonded to one Si. A second learned potential made 156 further searches for saddles and relaxed 200 poses of the adsorbed gas. 4 of the lowest paths were then tried in DFT. The record gives one that runs downhill from the gas if there is one, and otherwise the lowest, preferring those without side reactions. Each saddle has a negative curvature in DFT, and was followed down on both sides. A lower path, or another reaction altogether, may exist. Any barrier between the gas and the path's start wasn't searched for in DFT.", "clusters": "A value “on a cluster” is the slab's in HSE06-D3(BJ), plus the named method's less HSE06-D3(BJ)'s on C4H14O5Si, which is cut from each structure around the reacting atoms, with H on its 3 cut bonds. A gas is its own cluster. Those runs are PySCF's, all-electron and scalar-relativistic (X2C), with density fitting and no counterpoise correction. The functionals are in x2c-TZVPPall with added diffuse functions, and the VV10 and rVV10 terms are evaluated on densities that were converged without them. CCSD(T) is on restricted Hartree–Fock orbitals in x2c-TZVPPall, with a frozen core, and without the empty natural orbitals that MP2 and HSE06 hardly fill. MP2 adds those orbitals and the step to x2c-QZVPPall with diffuse functions, without extrapolating. Whatever the cluster leaves out, such as most of a molecule's binding by dispersion, stays the hybrid's. As a test of the cut, the change from r²SCAN+rVV10 to HSE06-D3(BJ) in the barrier differs by 0.03 eV between cluster and slab, or 2% of that value. In six other cases, ωB97M-V's values on a cluster lay a mean 0.07 eV (6%) from its values on the whole slab in our DFT code, mostly binding more, and 0.19 eV (25%) for one adsorption.", "zero_point_terms": "They are harmonic, from the vibrations of 9 atoms at and around the reacting bonds, with all the others held. Each is for r²SCAN+rVV10's own states, and needn't suit a method whose value is between others. None is given for a value whose free molecule isn't wholly among those atoms. DFT's are from central differences of 0.03 Å, which soften the turning of an X–H, so that a free H₂'s or HF's reads up to about 200i cm⁻¹. "}, "known_errors": ["This sort of step hasn't been checked against measurements. Where 17 of our saddles' energies from the gas were set against experiments, mostly for small molecules on silicon and metals, r²SCAN+rVV10 was off by 0.38 eV on average (70% of their mean size), and too low in 16. On the same structures the error was 0.30 eV (55%) in rev-vdW-DF2, 0.28 eV (51%) in RPBE. These checks, and any counts of repeated searches, are from calculations in our DFT code, another code. On our DFT code's structures for 81 cases, VASP's barriers and energies differed from that code's by a mean 0.016 eV in r²SCAN+rVV10 (1.4% of their mean size), by 0.009 eV or less in HSE06-D3(BJ) and RPBE (under 1%), and by 0.031 eV in rev-vdW-DF2 (3%). In the 38 quickest of 64 cases that were repeated whole, r²SCAN+rVV10's values differed by a median 0.013 eV (1%). But three of those searches ended with another path or site, and had values up to fourfold, or 1.5 eV, apart.", "In 97 random steps of this kind, searched with one potential, a second search with twice the tries found a path more than 0.1 eV lower, or one with no barrier, in 16, where barriers averaged 0.9 eV. Three slower ones hadn't ended, and neither search can find a mechanism that wasn't among its routes.", "In our DFT code, a finer k-mesh moved barriers and reaction energies by under 0.01 eV on average (under 1%), and by 0.17 eV at most.", "Energies are electronic ones, extrapolated to no smearing, with no zero-point, thermal or entropy terms and no spin–orbit coupling. They hold for this slab and coverage, and the slab's size wasn't varied for this case."], "reacting_bonds": {"site_and_mechanism": "in place of an OH bonded to one Si, with the molecule's hydrogen going straight to the OH", "bonds_to_form": ["H127–O105", "Si81–O117"], "bonds_to_break": ["O117–H127", "Si81–O105"]}, "outcome": "One saddle was found on the path.", "values": [{"quantity": "barrier", "definition": "The energy of the saddle less that of the path's start.", "eV": {"r²SCAN+rVV10": 1.54, "CCSD(T) on a cluster": 1.7, "HSE06-D3(BJ)": 1.6, "rev-vdW-DF2": 1.47, "RPBE": 1.99, "ωB97M-V on a cluster": 1.6}, "agreement": "The slab's 3 methods with dispersion span 0.13 eV, or 8% of r²SCAN+rVV10's value.", "zero_point_term_to_add_eV": {"r²SCAN+rVV10": -0.11}}, {"quantity": "saddle's energy from the gas", "definition": "The energy of the saddle less that of the reactants apart. It's negative where the saddle lies below the gas's level.", "eV": {"r²SCAN+rVV10": 0.57, "CCSD(T) on a cluster": 0.76, "HSE06-D3(BJ)": 0.66, "rev-vdW-DF2": 0.57, "RPBE": 1.65, "ωB97M-V on a cluster": 0.66}, "agreement": "The slab's 3 methods with dispersion agree on the sign, and span 0.09 eV, or 16% of r²SCAN+rVV10's value. RPBE, without dispersion, has the same sign as r²SCAN+rVV10."}, {"quantity": "reverse barrier", "definition": "The energy of the saddle less that of the path's end.", "eV": {"r²SCAN+rVV10": 1.35, "CCSD(T) on a cluster": 1.56, "HSE06-D3(BJ)": 1.43, "rev-vdW-DF2": 1.3, "RPBE": 1.6, "ωB97M-V on a cluster": 1.47}, "agreement": "The slab's 3 methods with dispersion span 0.13 eV, or 10% of r²SCAN+rVV10's value.", "zero_point_term_to_add_eV": {"r²SCAN+rVV10": -0.1}}, {"quantity": "adsorption energy", "definition": "The energy of the path's start less that of the reactants apart. It's negative where the gas binds, before it reacts. Only places near the reacting sites were searched.", "eV": {"r²SCAN+rVV10": -0.97, "CCSD(T) on a cluster": -0.94, "HSE06-D3(BJ)": -0.94, "rev-vdW-DF2": -0.9, "RPBE": -0.34, "ωB97M-V on a cluster": -0.94}, "agreement": "The slab's 3 methods with dispersion agree on the sign, and span 0.07 eV, or 7% of r²SCAN+rVV10's value. RPBE, without dispersion, has the same sign as r²SCAN+rVV10."}, {"quantity": "reaction energy", "definition": "The energy of the products apart less that of the reactants apart. It's negative where the step releases energy. The surface after was relaxed from this path's end, and may not be in its lowest form.", "eV": {"r²SCAN+rVV10": -0.13, "CCSD(T) on a cluster": -0.19, "HSE06-D3(BJ)": -0.17, "rev-vdW-DF2": -0.15, "RPBE": 0.25, "ωB97M-V on a cluster": -0.19}, "agreement": "The slab's 3 methods with dispersion agree on the sign, and span 0.04 eV, or 31% of r²SCAN+rVV10's value. RPBE, without dispersion, has the opposite sign to r²SCAN+rVV10."}, {"quantity": "reaction energy to the lowest product found", "definition": "The same equation's energy, to the lowest product of a separate search over sites and conformers, which a learned potential proposed and DFT relaxed. No path to that product was calculated. This case's series take this value. Its route or site, before it relaxed: in place of an OH bonded to one Si, with the molecule's hydrogen going straight to the OH. In it Si74 is bonded to O67, O69, O50 and O117; O117 is bonded to C114 and Si74. It's the lower of the two in r²SCAN+rVV10, but in RPBE the product of the plain reaction energy lies lower.", "eV": {"r²SCAN+rVV10": -0.21, "HSE06-D3(BJ)": -0.25, "rev-vdW-DF2": -0.2, "RPBE": 0.33}, "agreement": "The slab's 3 methods with dispersion agree on the sign, and span 0.05 eV, or 24% of r²SCAN+rVV10's value. RPBE, without dispersion, has the opposite sign to r²SCAN+rVV10."}, {"quantity": "reaction energy before anything leaves", "definition": "The energy of the path's end less that of the reactants apart.", "eV": {"r²SCAN+rVV10": -0.78, "CCSD(T) on a cluster": -0.8, "HSE06-D3(BJ)": -0.78, "rev-vdW-DF2": -0.73, "RPBE": 0.06, "ωB97M-V on a cluster": -0.81}, "agreement": "The slab's 3 methods with dispersion agree on the sign, and span 0.05 eV, or 6% of r²SCAN+rVV10's value. RPBE, without dispersion, has the opposite sign to r²SCAN+rVV10."}, {"quantity": "desorption energy of what leaves", "definition": "The energy of the products apart less that of the path's end. It includes the surface's relaxation afterwards, and no barrier to it was searched for.", "eV": {"r²SCAN+rVV10": 0.65, "CCSD(T) on a cluster": 0.61, "HSE06-D3(BJ)": 0.6, "rev-vdW-DF2": 0.58, "RPBE": 0.2, "ωB97M-V on a cluster": 0.62}, "agreement": "The slab's 3 methods with dispersion agree on the sign, and span 0.07 eV, or 11% of r²SCAN+rVV10's value. RPBE, without dispersion, has the same sign as r²SCAN+rVV10.", "zero_point_term_to_add_eV": {"r²SCAN+rVV10": -0.11}}], "rate_constants": {"about": "log₁₀ of rates in s⁻¹ over one saddle at one site, by harmonic transition-state theory. Each takes its method's energies, and r²SCAN+rVV10's quantum vibrations of the atoms that the zero-point terms cover, with those under 50 cm⁻¹ raised to that. The spread is that of the methods with dispersion. It isn't the whole error, since tunnelling, other paths, anharmonic motion and the other atoms' entropy are left out. None is given where a barrier is too low for the theory, or from a molecule that the method binds by under 3kT. They haven't been checked against measurements, and aren't rates of growth or etching.", "tables": [{"of": "From the path's start over the saddle. The molecule can desorb instead, so this doesn't rank gases by how readily they react.", "rates": [{"celsius": 100, "log10_per_second": {"r²SCAN+rVV10": -6.7, "CCSD(T) on a cluster": -8.9, "HSE06-D3(BJ)": -7.5, "rev-vdW-DF2": -5.8, "RPBE": -12.8, "ωB97M-V on a cluster": -7.6}, "spread_in_decades": 3.1}, {"celsius": 200, "log10_per_second": {"r²SCAN+rVV10": -2.7, "CCSD(T) on a cluster": -4.3, "HSE06-D3(BJ)": -3.2, "rev-vdW-DF2": -1.9, "RPBE": -7.4, "ωB97M-V on a cluster": -3.3}, "spread_in_decades": 2.4}, {"celsius": 300, "log10_per_second": {"r²SCAN+rVV10": 0.0, "CCSD(T) on a cluster": -1.4, "HSE06-D3(BJ)": -0.5, "rev-vdW-DF2": 0.6, "RPBE": -3.9, "ωB97M-V on a cluster": -0.5}, "spread_in_decades": 2.0}, {"celsius": 400, "log10_per_second": {"r²SCAN+rVV10": 1.9, "CCSD(T) on a cluster": 0.7, "HSE06-D3(BJ)": 1.5, "rev-vdW-DF2": 2.4, "RPBE": -1.4, "ωB97M-V on a cluster": 1.4}, "spread_in_decades": 1.7}]}, {"of": "Backwards from the path's end over the saddle. The molecule can desorb instead, so this doesn't rank gases by how readily they react.", "rates": [{"celsius": 100, "log10_per_second": {"r²SCAN+rVV10": -4.6, "CCSD(T) on a cluster": -7.4, "HSE06-D3(BJ)": -5.7, "rev-vdW-DF2": -3.9, "RPBE": null, "ωB97M-V on a cluster": -6.2}, "spread_in_decades": 3.5}, {"celsius": 200, "log10_per_second": {"r²SCAN+rVV10": -1.0, "CCSD(T) on a cluster": -3.3, "HSE06-D3(BJ)": -1.9, "rev-vdW-DF2": -0.5, "RPBE": null, "ωB97M-V on a cluster": -2.3}, "spread_in_decades": 2.8}, {"celsius": 300, "log10_per_second": {"r²SCAN+rVV10": 1.3, "CCSD(T) on a cluster": -0.6, "HSE06-D3(BJ)": 0.5, "rev-vdW-DF2": 1.7, "RPBE": null, "ωB97M-V on a cluster": 0.2}, "spread_in_decades": 2.3}, {"celsius": 400, "log10_per_second": {"r²SCAN+rVV10": 2.9, "CCSD(T) on a cluster": 1.4, "HSE06-D3(BJ)": 2.3, "rev-vdW-DF2": 3.3, "RPBE": null, "ωB97M-V on a cluster": 2.0}, "spread_in_decades": 1.9}]}]}, "notes": ["HSE06-D3(BJ)'s exact exchange is on VASP's coarser grid (PRECFOCK = Fast). "], "states": {"about": "All of these are r²SCAN+rVV10's, unless a key names another method. An atom's number is its place in the cell, and a bonded neighbour is any atom within about 1.3 times the sum of the covalent radii, which at a saddle can be a mere contact. Energies count from the surface before the step, with any arriving gas far away. An imaginary wavenumber is from DFT's curvature along a direction that the optimiser's model gave, so its size is roughly a lower limit. Stiff vibrations are the harmonic ones above 1300 cm⁻¹, of the atoms around the reacting bonds alone. A slab's gap and edges are those of the whole thin slab at its k-points, surface states and underside included, so they aren't the material's own. Where a molecule has no bound empty level, its LUMO is a state of its box. The dipole is the whole cell's, and is positive where its positive end is on top. Bader's charges are from VASP's smooth valence density, in basins that critic2 found, and in tests lay up to 0.23 e from those of our DFT code (about 6% of Si's, and 10% of H's). ", "in_order": [{"state": "the surface before the step", "is": "a minimum", "lengths_Å": {"Si81–O105": 1.63}, "stiff_vibrations_per_cm": [3772], "bonded_neighbours_Å": {"Si81": "O85 1.62, O78 1.62, O57 1.62, O105 1.63", "O105": "H109 0.96, Si81 1.63"}, "bader_charges_e": {"Si81": 3.24, "O105": -1.47}, "gap_eV": {"r²SCAN+rVV10": 6.71, "HSE06-D3(BJ)": 7.75}, "band_edges_from_the_vacuum_eV": {"r²SCAN+rVV10": {"highest_filled": -8.31, "lowest_empty": -1.59}, "HSE06-D3(BJ)": {"highest_filled": -9.19, "lowest_empty": -1.44}}, "dipole_e_Å": -0.1}, {"state": "the arriving gas", "is": "a molecule of C₄H₁₀O", "lengths_Å": {"O117–H127": 0.96}, "stiff_vibrations_per_cm": [1325, 3769], "bonded_neighbours_Å": {"O117": "H127 0.96, C114 1.44", "H127": "O117 0.96"}, "bader_charges_e": {"O117": -1.18, "H127": 0.61}, "homo_lumo_gap_eV": {"r²SCAN+rVV10": 6.19, "HSE06-D3(BJ)": 6.8}}, {"state": "the path's start", "is": "a minimum", "energy_eV": -0.97, "lengths_Å": {"H127–O105": 1.86, "Si81–O117": 3.63, "O117–H127": 0.98, "Si81–O105": 1.64}, "stiff_vibrations_per_cm": [1383, 3487, 3741], "bonded_neighbours_Å": {"Si81": "O85 1.61, O57 1.62, O78 1.62, O105 1.64", "O105": "H109 0.97, Si81 1.64", "O117": "H127 0.98, C114 1.47", "H127": "O117 0.98"}, "bader_charges_e": {"Si81": 3.24, "O105": -1.48, "O117": -1.22, "H127": 0.67, "sum over the atoms from the gas": 0.05}, "gap_eV": {"r²SCAN+rVV10": 6.29, "HSE06-D3(BJ)": 7.3}, "dipole_e_Å": 0.38}, {"state": "the saddle", "is": "a saddle", "energy_eV": 0.57, "lengths_Å": {"H127–O105": 1.25, "Si81–O117": 1.78, "O117–H127": 1.15, "Si81–O105": 1.94}, "angles_deg": {"O117–H127–O105": 128, "Si81–O105–H127": 76, "H127–O117–Si81": 86, "O105–Si81–O117": 71}, "imaginary_wavenumber_per_cm": 826, "stiff_vibrations_per_cm": [1301, 2046, 3557], "bonded_neighbours_Å": {"Si81": "O78 1.64, O57 1.65, O85 1.66, O117 1.78, O105 1.94", "O105": "H109 0.98, H127 1.25, Si81 1.94", "O117": "H127 1.15, C114 1.48, Si81 1.78", "H127": "O117 1.15, O105 1.25"}, "bader_charges_e": {"Si81": 3.25, "O105": -1.4, "O117": -1.34, "H127": 0.65}, "gap_eV": {"r²SCAN+rVV10": 6.24, "HSE06-D3(BJ)": 7.21}, "dipole_e_Å": 0.39}, {"state": "the path's end", "is": "a minimum", "energy_eV": -0.78, "lengths_Å": {"H127–O105": 0.98, "Si81–O117": 1.63, "O117–H127": 1.81, "Si81–O105": 3.87}, "stiff_vibrations_per_cm": [1661, 3497, 3736], "bonded_neighbours_Å": {"Si81": "O85 1.61, O78 1.62, O57 1.62, O117 1.63", "O105": "H109 0.97, H127 0.98", "O117": "C114 1.48, Si81 1.63", "H127": "O105 0.98"}, "bader_charges_e": {"Si81": 3.24, "O105": -1.33, "O117": -1.39, "H127": 0.68}, "gap_eV": {"r²SCAN+rVV10": 6.23, "HSE06-D3(BJ)": 7.25}, "dipole_e_Å": 0.09}, {"state": "the surface after the step", "is": "a minimum", "lengths_Å": {"Si81–O117": 1.61}, "bonded_neighbours_Å": {"Si81": "O117 1.61, O85 1.62, O57 1.62, O78 1.62", "O117": "C114 1.46, Si81 1.61"}, "bader_charges_e": {"Si81": 3.24, "O117": -1.4}, "gap_eV": {"r²SCAN+rVV10": 6.08, "HSE06-D3(BJ)": 7.07}, "band_edges_from_the_vacuum_eV": {"r²SCAN+rVV10": {"highest_filled": -7.38, "lowest_empty": -1.3}, "HSE06-D3(BJ)": {"highest_filled": -8.21, "lowest_empty": -1.14}}, "dipole_e_Å": 0.17}, {"state": "the leaving gas", "is": "a molecule of H₂O", "lengths_Å": {"H127–O105": 0.96}, "stiff_vibrations_per_cm": [1629, 3780, 3883], "bonded_neighbours_Å": {"O105": "H127 0.96, H109 0.96", "H127": "O105 0.96"}, "bader_charges_e": {"O105": -1.22, "H127": 0.6}, "homo_lumo_gap_eV": {"r²SCAN+rVV10": 7.2, "HSE06-D3(BJ)": 7.96}}]}, "structures": {"about": "Positions in Å of the reacting groups and the atoms that hold them, with the vacuum along +z. The slab is periodic in its plane, so two bonded atoms may be printed a cell apart. The minima and saddles are r²SCAN+rVV10's.", "the path's start": "O57 5.27 11.14 11.63; O78 3.77 13.15 12.41; Si81 5.10 12.29 12.75; O85 6.36 13.29 12.84; O105 4.86 11.62 14.22; H109 4.86 10.65 14.26; C113 3.30 13.67 17.38; C114 2.40 12.63 16.71; C115 0.93 12.88 17.02; C116 2.81 11.21 17.07; O117 2.53 12.80 15.27; H118 3.22 13.60 18.47; H119 3.01 14.67 17.07; H120 4.34 13.50 17.10; H121 0.64 13.89 16.73; H122 0.31 12.17 16.47; H123 0.75 12.76 18.08; H124 2.19 10.49 16.54; H125 3.86 11.04 16.83; H126 2.68 11.04 18.15; H127 3.43 12.51 15.00", "the saddle": "O57 5.33 11.13 11.79; O78 3.67 13.07 12.49; Si81 4.98 12.22 12.98; O85 6.25 13.27 12.76; O105 3.94 10.86 13.88; H109 4.23 9.93 13.80; C113 6.94 13.73 15.77; C114 5.44 13.50 15.68; C115 4.70 14.73 15.19; C116 4.88 13.01 17.00; O117 5.20 12.39 14.73; H118 7.14 14.46 16.56; H119 7.34 14.13 14.84; H120 7.46 12.80 16.01; H121 5.04 15.03 14.19; H122 3.62 14.55 15.15; H123 4.88 15.57 15.87; H124 3.81 12.79 16.91; H125 5.40 12.11 17.33; H126 5.01 13.78 17.77; H127 4.47 11.50 14.82", "the path's end": "O57 5.26 11.08 11.79; O78 3.72 13.04 12.45; Si81 5.10 12.30 12.85; O85 6.33 13.34 12.77; O105 3.08 9.94 15.16; H109 3.34 9.10 14.76; C113 7.21 11.96 15.47; C114 5.73 12.31 15.58; C115 5.49 13.81 15.67; C116 5.11 11.62 16.78; O117 5.04 11.76 14.39; H118 7.73 12.31 16.37; H119 7.67 12.42 14.60; H120 7.34 10.87 15.40; H121 5.99 14.36 14.87; H122 4.42 14.02 15.63; H123 5.87 14.18 16.62; H124 4.04 11.84 16.85; H125 5.24 10.54 16.72; H126 5.60 11.97 17.69; H127 3.83 10.53 14.92"}, "run_times": ["search for the step's paths with the learned potential PET-MAD and D3(BJ) (127 atoms): 7,297 s on 16 vCPUs (AMD EPYC).", "first guesses at the step's saddles with the learned potential PET-MAD and D3(BJ) (127 atoms): 482 s on 16 vCPUs (AMD EPYC).", "searches for saddles and their ends with a learned potential, and not DFT, 3 runs (127 atoms): 25 to 343 s each on one shared H100.", "relaxations with a learned potential, and not DFT, 2 runs (124 to 127 atoms): 25 to 60 s each on one shared H100.", "checks of the proposed structures with the learned potential PET-MAD and D3(BJ), 2 runs (127 atoms): 34 to 167 s each on 8 vCPUs (AMD EPYC).", "search for the lowest product with the learned potential PET-MAD and D3(BJ) (127 atoms): 482 s on 16 vCPUs (AMD EPYC).", "single points of a molecule or a capped cluster in HSE06-D3(BJ), ωB97M-V, r²SCAN+rVV10, in a triple-zeta basis, in PySCF, 7 runs (3 to 24 atoms): 8 to 201 s each on 8 vCPUs (AMD EPYC, Intel Xeon).", "CCSD(T) of a molecule or a capped cluster in a triple-zeta basis, with MP2 in a quadruple-zeta one, in PySCF, 3 runs (3 to 15 atoms): 6 to 73 s each on 8 vCPUs (AMD EPYC, Intel Xeon).", "CCSD(T) of a molecule or a capped cluster in a triple-zeta basis, with MP2 in a quadruple-zeta one, in PySCF, 4 runs (21 to 24 atoms): 628 to 1,623 s each on 16 vCPUs (AMD EPYC, Intel Xeon)."]}